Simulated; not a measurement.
{"formula": "Na2LuMoO4(PO4)", "space_group": "Ibca", "property": "orbital make-up of the electronic states", "method": {"name": "r²SCAN, with Löwdin's projections of the states", "program": "our DFT code", "known_error": "In our tests on 61 crystals, our DFT code and VASP agreed within 0.05 eV on a centre and 1 point on a share nine times in ten, but another choice of orbitals often changes a share by 10 to 60% of itself, and typically moves a centre by 0.1 eV, or by 0.3 for an early metal's d and 0.7 for a metal's p."}, "notes": ["Our DFT code projects the states on free atoms' orbitals, made orthogonal by Löwdin's method, and our own script averages over energy, so counts and shares are approximate.", "A shell's centre is the mean energy of the middle 80% of its filled states, over all its element's atoms, and its marks are the means around their 10% and 90% points. Its count includes its share of the bonds, so a formally empty shell has one too.", "What a shell has below the lowest energy that is counted, as in the 2s bands of N, O and F, is left out, so its count can be short.", "Energies are from the valence-band top, and states are counted down to −12 eV. A shell may have gaps between its marks, so its centre is a mean and needn't be a level. Weight in a distant band can pull a mark far out, and the centre too.", "The shares of the highest filled and the lowest empty state are means over any states that are degenerate with them. Those within 0.3 eV can differ, since a flatter band nearby can outweigh that state.", "The rest of the states lies in shells that aren't named, such as most elements' outer s, or in no orbital, as between the atoms. Most metals' empty p shells aren't projected on, so their neighbours' counts and shares take in part of that weight.", "The d shell of Lu is wide enough to take in part of the neighbours' states, so its weight in the filled states can be too high.", "r²SCAN puts Lu's filled 4f levels too high, so their centre is too shallow, and their share of the highest filled states can be too high.", "These states are calculated without spin–orbit coupling, which would split Lu 4f.", "The remaining notes are on the crystal's structure and ground state.", "In a wide-gap oxide of Ti, V, Nb, Ta, Mo or W, the gap in r²SCAN is typically 0 to 15% below the measured edge of absorption, by our tests."], "values": {"filled_shells": {"Lu 5d": {"electrons_per_atom": 1.2, "centre_eV": -3.01, "lower_mark_eV": -5.6, "upper_mark_eV": -0.8}, "Lu 4f": {"electrons_per_atom": 14.0, "centre_eV": -1.3, "lower_mark_eV": -1.7, "upper_mark_eV": -0.8}, "Mo 4d": {"electrons_per_atom": 3.4, "centre_eV": -3.33, "lower_mark_eV": -3.9, "upper_mark_eV": -2.6}, "P 3p": {"electrons_per_atom": 1.0, "centre_eV": -4.76, "lower_mark_eV": -5.4, "upper_mark_eV": -2.9}, "O 2p": {"electrons_per_atom": 4.9, "centre_eV": -1.95, "lower_mark_eV": -4.7, "upper_mark_eV": -0.3}}, "shares_within_0.3_eV_of_the_valence_band_top_percent": {"O 2p": 92, "Lu 4f": 6, "the rest": 1}, "shares_within_0.3_eV_of_the_conduction_band_bottom_percent": {"Mo 4d": 56, "O 2p": 34, "Lu 5d": 2, "the rest": 8}, "shares_of_the_highest_filled_state_percent": {"O 2p": 92, "Lu 4f": 6, "Lu 5d": 1, "the rest": 1}, "shares_of_the_lowest_empty_state_percent": {"Mo 4d": 54, "O 2p": 30, "Lu 5d": 2, "the rest": 14}}, "structure": {"cell": {"a": 6.772, "b": 11.962, "c": 17.936}, "sites": [["Na", "16f", 0.0077, 0.0588, 0.1536], ["Lu", "8d", 0.25, 0.3207, 0], ["Mo", "8e", 0, 0.25, 0.3239], ["P", "8d", 0.25, 0.0676, 0], ["O", "16f", 0.0387, 0.1296, 0.7701], ["O", "16f", 0.0728, 0.1482, 0.0069], ["O", "16f", 0.214, 0.2278, 0.3802], ["O", "16f", 0.2402, 0.009, 0.5684]], "relaxed_in": "r²SCAN", "starting_structure": "a calculated one from the Materials Project"}, "ground_state": {"method": "r²SCAN", "program": "our DFT code", "energy_above_hull_meV_per_atom": 19, "magnetic_order": "none"}, "run_times": {"this_property": ["Our DFT code, r²SCAN single point with density of states (52 atoms, 5×5×5 k-mesh, 10×10×10 k-mesh for the density of states): 14 min on 16 vCPUs (AMD EPYC)."]}}